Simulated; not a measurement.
{"material": "YIn on Ge(110)", "family": "metallic compounds on silicon and germanium", "design": {"semiconductor": "Ge", "face": "(110)", "contact": "YIn"}, "name": "YIn on Ge(110)", "semiconductor": "Ge", "semiconductor_face": "(110)", "contact": "YIn", "contact_structure": "relaxed from COD 1539397", "contact_space_group": "Pm-3m", "spin": "none, so any magnetic order is left out", "terminating_element": null, "segregated_element": null, "method": "Periodic cells of alternating semiconductor and contact, each with two interfaces and its own orientation of the contact, which takes the strain. The learned potential PET-MAD chose each cell's endings and arrangement. Our DFT code then relaxed all but the semiconductor's middle in r²SCAN (PAW, 480 eV). A barrier joins r²SCAN's Fermi level to the bulk's HSE06 band edges through the electrostatic potential in that middle, with spin–orbit coupling in the valence edge. It and the interface energy are means of the cell's two interfaces. The interface energy is against the bulk semiconductor and the strained contact, whose strain energy is the learned potential's, at the chemical potentials given, which are in the middle of any range that is left free, and against the pure element for any added atoms. That with no reservoir has each cell at the potentials that favour it least, of those that the two crystals allow. A relaxation has settled once its forces are under 0.12 eV/Å and the next step promises under 0.03 eV, or once they are under 0.35 eV/Å and two steps have gained under 0.03 eV.", "check_against_measurements": {"summary": "This method failed its comparison with measurements on such contacts. Against published barriers of 12 compound contacts on Si and Ge, half of them sputtered nitrides and most with one reading, it was 0.30 eV off (root mean square). The difference between two contacts was 0.36 eV off, which is worse than the 0.26 eV of predicting none, and had the right sign in only 7 of 18 pairs that differ by 0.2 eV or more. Three of the nitrides, including the worst miss, had an amorphous layer at the interface, which the calculation lacks, but it fails without them too. SiGe and interface energies are unchecked. So these values are this method's, and aren't known to be a real contact's.", "properties": {}}, "known_limit": "In the comparison with measurements, six of the seven contacts on Ge whose electron barriers were calculated under 0.35 eV measure 0.49 to 0.60 eV. So a low calculated electron barrier on Ge, or a high one for holes, is probably not a real contact's.", "notes": ["every interface is clean and at 0 K; the search lets the outer 3 to 4 Å of each crystal mix, which for a reactive metal can take up most or all of the contact, as that may be only 11 Å thick", "the search is short and can miss the lowest arrangement, and the barriers have no image lowering or band bending", "the k-mesh is shifted to leave out the zone's centre, so states at a band's very edge aren't sampled; a negative barrier means that the Fermi level lies in the band, and its size is rough", "VASP supplied the band edges' small steps from the k-mesh to the true extrema, and the spin–orbit shift"], "caution": "Some of these results are doubtful; see the notes after them.", "electron_barrier_eV": 0.44, "hole_barrier_eV": 0.21, "hse06_band_gap_eV": 0.65, "interface_energy_J_per_m2": -0.77, "interface_energy_with_no_reservoir_J_per_m2": -0.11, "values_are": "means over the cells", "cells_without_a_result": 0, "barrier_standard_error_eV": 0.28, "barrier_standard_error_is": "from these cells' scatter", "chemical_potentials_against_the_elements_eV": {"Ge": 0.0, "Y": -0.62, "In": -0.62}, "cells": [{"contact_face": "(110)", "contact_strains_percent": [6.9, 6.9], "area_angstrom2": 45.6, "formula": "Ge53In8Y15", "electron_barrier_eV": 0.16, "hole_barrier_eV": 0.49, "interface_energy_J_per_m2": -1.1, "rough_electron_barriers_at_the_semiconductors_upper_and_lower_faces_from_the_field_in_its_middle_eV": [0.09, 0.24], "k_mesh": [4, 4, 1], "largest_force_eV_per_angstrom": 0.112, "relaxation_settled": true, "thickest_mixed_layer_angstrom": 2.8, "contact_atoms": 23, "contact_atoms_over_3.6_angstrom_from_the_semiconductors": 8, "structure_from_the_learned_potential": {"lattice_angstrom": [[4.013, 5.676, 0.0], [-4.013, 5.676, 0.0], [2.008, 2.851, 39.627]], "species": ["In", "In", "Y", "Y", "Ge", "Ge", "Ge", "Ge", "Y", "Y", "Y", "Y", "Ge", "Ge", "Ge", "Ge", "Ge", "Ge", "Ge", "Ge", "Ge", "Ge", "Ge", "Ge", "Ge", "Ge", "Ge", "Ge", "Ge", "Ge", "Ge", "Ge", "Ge", "Ge", "Ge", "Ge", "Ge", "Ge", "Ge", "Ge", "Ge", "Ge", "Ge", "Ge", "Ge", "Ge", "Ge", "Ge", "Ge", "Ge", "Ge", "Ge", "Ge", "Ge", "Ge", "Ge", "Y", "Ge", "Ge", "Y", "Y", "Ge", "Ge", "Ge", "Y", "Y", "In", "In", "In", "In", "Y", "Y", "In", "In", "Y", "Y"], "cartesian_positions_angstrom": [[2.01, 4.568, -16.232], [-2.001, 4.569, -16.255], [0.006, 1.613, -15.64], [0.005, 7.289, -15.641], [0.0, 4.476, -14.352], [0.01, 10.151, -14.353], [-2.002, 2.724, -13.764], [2.012, 2.725, -13.761], [-2.003, 5.776, -12.696], [2.01, 5.774, -12.699], [0.005, 8.604, -11.646], [0.003, 2.928, -11.646], [0.005, -0.107, -10.284], [0.005, 5.569, -10.284], [-2.001, 7.118, -10.015], [2.012, 7.117, -10.015], [0.005, 4.306, -8.099], [0.005, 9.982, -8.099], [-2.001, 2.847, -8.015], [2.012, 2.847, -8.015], [-2.007, 7.095, -6.02], [2.007, 7.095, -6.02], [-4.013, 5.676, -6.02], [0.0, 5.676, -6.02], [0.0, 9.932, -4.013], [0.0, 4.257, -4.013], [-2.007, 8.514, -4.013], [-2.007, 2.838, -4.013], [-2.007, 7.095, -2.007], [2.007, 7.095, -2.007], [-4.013, 5.676, -2.007], [0.0, 5.676, -2.007], [0.0, 9.932, 0.0], [0.0, 4.257, 0.0], [-2.007, 8.514, 0.0], [-2.007, 2.838, 0.0], [-2.007, 7.095, 2.007], [2.007, 7.095, 2.007], [-4.013, 5.676, 2.007], [0.0, 5.676, 2.007], [0.0, 9.932, 4.013], [0.0, 4.257, 4.013], [-2.007, 8.514, 4.013], [-2.007, 2.838, 4.013], [-2.007, 7.095, 6.02], [2.007, 7.095, 6.02], [-4.013, 5.676, 6.02], [0.0, 5.676, 6.02], [1.972, 8.528, 8.014], [2.044, 2.854, 8.014], [0.001, 4.235, 8.042], [0.002, 10.018, 8.109], [1.905, 7.043, 9.969], [-1.911, 7.046, 9.972], [-0.003, 5.507, 10.16], [0.001, 11.24, 10.319], [-0.008, 2.87, 11.462], [1.194, 8.633, 11.902], [-1.208, 8.618, 11.927], [1.999, 5.641, 12.752], [-1.994, 5.64, 12.763], [0.006, 7.401, 13.907], [-0.001, 1.516, 14.039], [0.002, 4.038, 14.096], [-1.979, 8.426, 15.775], [1.982, 8.422, 15.781], [0.002, 11.228, 16.138], [-0.001, 5.582, 16.29], [-0.001, 8.004, 18.469], [0.005, 2.306, 18.38], [-2.051, 5.126, 18.699], [2.054, 5.128, 18.697], [0.004, 5.056, 21.278], [0.002, 10.712, 21.308], [2.035, 7.913, 20.958], [-2.031, 7.911, 20.961]]}, "structure_relaxed_in_r2scan": {"lattice_angstrom": [[4.013, 5.676, 0.0], [-4.013, 5.676, 0.0], [2.004, 2.891, 39.51]], "species": ["In", "In", "Y", "Y", "Ge", "Ge", "Ge", "Ge", "Y", "Y", "Y", "Y", "Ge", "Ge", "Ge", "Ge", "Ge", "Ge", "Ge", "Ge", "Ge", "Ge", "Ge", "Ge", "Ge", "Ge", "Ge", "Ge", "Ge", "Ge", "Ge", "Ge", "Ge", "Ge", "Ge", "Ge", "Ge", "Ge", "Ge", "Ge", "Ge", "Ge", "Ge", "Ge", "Ge", "Ge", "Ge", "Ge", "Ge", "Ge", "Ge", "Ge", "Ge", "Ge", "Ge", "Ge", "Y", "Ge", "Ge", "Y", "Y", "Ge", "Ge", "Ge", "Y", "Y", "In", "In", "In", "In", "Y", "Y", "In", "In", "Y", "Y"], "cartesian_positions_angstrom": [[2.011, 4.572, -16.207], [-2.001, 4.561, -16.252], [0.004, 1.638, -15.607], [0.006, 7.314, -15.608], [-0.002, 4.414, -14.334], [0.012, 10.089, -14.334], [-2.002, 2.751, -13.698], [2.011, 2.749, -13.699], [-2.002, 5.763, -12.673], [2.011, 5.762, -12.681], [0.002, 8.68, -11.558], [0.005, 3.004, -11.558], [0.004, -0.071, -10.235], [0.006, 5.604, -10.234], [-2.002, 7.157, -10.02], [2.011, 7.157, -10.023], [0.002, 4.292, -8.091], [0.003, 9.968, -8.091], [-2.004, 2.851, -8.009], [2.009, 2.852, -8.008], [-2.007, 7.095, -6.02], [2.007, 7.095, -6.02], [-4.013, 5.676, -6.02], [0.0, 5.676, -6.02], [0.0, 9.932, -4.013], [0.0, 4.257, -4.013], [-2.007, 8.514, -4.013], [-2.007, 2.838, -4.013], [-2.007, 7.095, -2.007], [2.007, 7.095, -2.007], [-4.013, 5.676, -2.007], [0.0, 5.676, -2.007], [0.0, 9.932, 0.0], [0.0, 4.257, 0.0], [-2.007, 8.514, 0.0], [-2.007, 2.838, 0.0], [-2.007, 7.095, 2.007], [2.007, 7.095, 2.007], [-4.013, 5.676, 2.007], [0.0, 5.676, 2.007], [0.0, 9.932, 4.013], [0.0, 4.257, 4.013], [-2.007, 8.514, 4.013], [-2.007, 2.838, 4.013], [-2.007, 7.095, 6.02], [2.007, 7.095, 6.02], [-4.013, 5.676, 6.02], [0.0, 5.676, 6.02], [1.967, 8.53, 8.012], [2.048, 2.856, 8.011], [0.001, 4.232, 8.041], [0.001, 10.035, 8.131], [1.905, 7.008, 9.93], [-1.907, 7.009, 9.929], [-0.001, 5.488, 10.162], [0.0, 11.197, 10.355], [-0.002, 2.833, 11.405], [1.202, 8.65, 11.79], [-1.209, 8.644, 11.796], [1.983, 5.644, 12.752], [-1.98, 5.644, 12.754], [0.004, 7.455, 13.842], [0.002, 1.506, 14.032], [0.003, 4.036, 14.087], [-1.969, 8.442, 15.732], [1.976, 8.435, 15.734], [0.006, 11.182, 16.108], [-0.005, 5.578, 16.28], [-0.002, 7.996, 18.457], [0.004, 2.305, 18.313], [-2.038, 5.113, 18.655], [2.036, 5.115, 18.652], [0.002, 5.042, 21.273], [0.0, 10.73, 21.277], [2.058, 7.971, 20.897], [-2.053, 7.973, 20.901]]}}, {"contact_face": "(100)", "contact_strains_percent": [6.9, 0.8], "area_angstrom2": 91.1, "formula": "Ge99In23Y33", "electron_barrier_eV": 0.72, "hole_barrier_eV": -0.07, "interface_energy_J_per_m2": -0.43, "rough_electron_barriers_at_the_semiconductors_upper_and_lower_faces_from_the_field_in_its_middle_eV": [0.55, 0.9], "depth_of_the_deepest_atom_whose_bonding_differs_from_the_bulks_angstrom": 4.0, "k_mesh": [6, 2, 1], "largest_force_eV_per_angstrom": 0.034, "relaxation_settled": true, "thickest_mixed_layer_angstrom": 5.0, "contact_atoms": 56, "contact_atoms_over_3.6_angstrom_from_the_semiconductors": 24, "structure_from_the_learned_potential": {"lattice_angstrom": [[0.0, 5.676, 0.0], [-16.053, 0.0, 0.0], [-4.914, -0.051, 40.809]], "species": ["Ge", "In", "In", "In", "In", "In", "Ge", "Ge", "Y", "Y", "Y", "Y", "Y", "Ge", "Ge", "Ge", "Ge", "Ge", "Y", "Ge", "Ge", "Ge", "Ge", "Y", "Ge", "Ge", "Ge", "Ge", "Ge", "Ge", "Ge", "Ge", "Ge", "Ge", "Ge", "Ge", "Ge", "Ge", "Ge", "Ge", "Ge", "Ge", "Ge", "Ge", "Ge", "Ge", "Ge", "Ge", "Ge", "Ge", "Ge", "Ge", "Ge", "Ge", "Ge", "Ge", "Ge", "Ge", "Ge", "Ge", "Ge", "Ge", "Ge", "Ge", "Ge", "Ge", "Ge", "Ge", "Ge", "Ge", "Ge", "Ge", "Ge", "Ge", "Ge", "Ge", "Ge", "Ge", "Ge", "Ge", "Ge", "Ge", "Ge", "Ge", "Ge", "Ge", "Ge", "Ge", "Ge", "Ge", "Ge", "Ge", "Ge", "Ge", "Ge", "Ge", "Ge", "Ge", "Y", "Y", "Ge", "Ge", "Ge", "Ge", "Ge", "Ge", "Ge", "Ge", "Ge", "Ge", "Ge", "Ge", "Ge", "Y", "Y", "Y", "Y", "Y", "Y", "In", "In", "In", "In", "In", "In", "Y", "Y", "Y", "Y", "Y", "Y", "In", "In", "In", "In", "In", "In", "Y", "Y", "Y", "Y", "Y", "Y", "In", "In", "In", "In", "In", "In", "Y", "Y", "Y", "Y", "Y", "Y"], "cartesian_positions_angstrom": [[-4.012, 4.803, -15.291], [-1.037, 1.794, -15.261], [-14.474, 5.43, -15.175], [-6.894, 1.986, -15.017], [-11.45, 2.321, -15.102], [-9.136, 4.418, -15.091], [-15.841, 3.572, -13.743], [-3.052, 0.623, -13.492], [-6.17, 4.845, -13.234], [-11.949, 5.089, -13.294], [-9.084, 1.844, -12.787], [-16.159, 0.641, -12.571], [-2.575, 3.514, -12.595], [-5.33, 1.985, -12.792], [-12.49, 2.334, -12.587], [-8.963, 4.701, -12.28], [-13.674, 0.662, -11.142], [-10.76, 3.464, -11.045], [-14.802, 3.475, -10.855], [-5.043, 3.539, -10.818], [-1.424, 1.969, -10.266], [-1.222, 5.108, -10.169], [-7.537, 0.132, -10.232], [-4.166, 0.711, -10.325], [-11.71, 5.495, -9.903], [-9.817, 1.454, -9.819], [-5.936, 2.747, -8.211], [-14.126, 2.662, -8.174], [-7.911, 4.311, -8.148], [-0.096, 4.271, -8.039], [-4.046, 4.371, -8.128], [-2.09, 2.828, -8.008], [-12.138, 4.154, -7.9], [-9.972, 2.937, -7.894], [-14.047, 1.419, -6.02], [-10.033, 1.419, -6.02], [-6.02, 1.419, -6.02], [-2.007, 1.419, -6.02], [-12.04, 0.0, -6.02], [-8.027, 0.0, -6.02], [-4.013, 0.0, -6.02], [0.0, 0.0, -6.02], [-12.04, 4.257, -4.013], [-8.027, 4.257, -4.013], [-4.013, 4.257, -4.013], [0.0, 4.257, -4.013], [-10.033, 2.838, -4.013], [-6.02, 2.838, -4.013], [-2.007, 2.838, -4.013], [-14.047, 2.838, -4.013], [-10.033, 1.419, -2.007], [-6.02, 1.419, -2.007], [-2.007, 1.419, -2.007], [-14.047, 1.419, -2.007], [-8.027, 0.0, -2.007], [-4.013, 0.0, -2.007], [0.0, 0.0, -2.007], [-12.04, 0.0, -2.007], [-8.027, 4.257, 0.0], [-4.013, 4.257, 0.0], [0.0, 4.257, 0.0], [-12.04, 4.257, 0.0], [-6.02, 2.838, 0.0], [-2.007, 2.838, 0.0], [-14.047, 2.838, 0.0], [-10.033, 2.838, 0.0], [-6.02, 1.419, 2.007], [-2.007, 1.419, 2.007], [-14.047, 1.419, 2.007], [-10.033, 1.419, 2.007], [-4.013, 0.0, 2.007], [0.0, 0.0, 2.007], [-12.04, 0.0, 2.007], [-8.027, 0.0, 2.007], [-4.013, 4.257, 4.013], [0.0, 4.257, 4.013], [-12.04, 4.257, 4.013], [-8.027, 4.257, 4.013], [-2.007, 2.838, 4.013], [-14.047, 2.838, 4.013], [-10.033, 2.838, 4.013], [-6.02, 2.838, 4.013], [-2.007, 1.419, 6.02], [-14.047, 1.419, 6.02], [-10.033, 1.419, 6.02], [-6.02, 1.419, 6.02], [0.0, 0.0, 6.02], [-12.04, 0.0, 6.02], [-8.027, 0.0, 6.02], [-4.013, 0.0, 6.02], [-15.976, 4.366, 8.042], [-1.97, 2.821, 8.03], [-5.992, 2.912, 8.077], [-12.11, 4.081, 7.985], [-9.96, 2.864, 7.984], [-14.153, 2.714, 8.081], [-3.917, 4.438, 8.164], [-8.004, 4.371, 8.122], [-3.83, 1.472, 9.972], [-1.107, 4.172, 10.576], [-9.408, 1.748, 10.118], [-14.71, 2.099, 10.493], [-11.951, 4.966, 10.238], [-6.873, 1.823, 10.325], [-13.973, 5.643, 11.546], [-1.153, 1.341, 11.14], [-4.119, 4.321, 10.851], [-8.133, 5.23, 10.55], [-10.862, 3.091, 11.653], [-5.69, 2.904, 12.308], [-2.914, -0.011, 12.62], [-0.116, 2.769, 13.022], [-12.938, 0.318, 14.177], [-10.559, 0.246, 12.418], [-5.947, 0.084, 12.697], [-13.331, 3.061, 13.037], [-8.405, 3.141, 13.11], [-2.994, 2.814, 13.466], [-0.09, -0.02, 13.736], [-8.452, 0.1, 14.868], [-10.859, 2.006, 15.179], [-3.444, -0.044, 15.317], [-5.897, 2.29, 15.222], [-14.304, -1.327, 15.845], [-0.659, 2.558, 15.71], [-6.081, -0.596, 16.87], [-3.446, 2.712, 17.237], [-11.224, -0.968, 16.581], [-8.451, 2.547, 17.079], [-0.92, -0.252, 17.256], [-13.798, 1.559, 16.86], [-5.995, 1.974, 18.967], [-3.609, -0.169, 18.95], [-11.114, 1.746, 18.653], [-8.687, -0.362, 18.768], [-0.525, 2.529, 18.885], [-14.146, -1.226, 18.78], [-6.127, -0.931, 20.63], [-3.328, 2.524, 20.784], [-11.366, -1.076, 20.369], [-8.65, 2.353, 20.745], [-0.838, -0.376, 20.6], [-13.868, 1.604, 20.423], [-6.054, 1.87, 22.529], [-3.616, -0.317, 22.521], [-11.245, 1.764, 22.293], [-8.734, -0.507, 22.33], [-0.498, 2.41, 22.186], [-14.128, -1.302, 22.153], [-6.239, -1.072, 24.432], [-3.137, 2.483, 24.371], [-11.411, -1.032, 23.942], [-8.935, 1.956, 24.736], [-0.7, -0.56, 23.972], [-14.019, 1.486, 23.889]]}, "structure_relaxed_in_r2scan": {"lattice_angstrom": [[0.0, 5.676, 0.0], [-16.053, 0.0, 0.0], [-4.905, 0.014, 40.856]], "species": ["Ge", "In", "In", "In", "In", "In", "Ge", "Ge", "Y", "Y", "Y", "Y", "Y", "Ge", "Ge", "Ge", "Ge", "Ge", "Y", "Ge", "Ge", "Ge", "Ge", "Y", "Ge", "Ge", "Ge", "Ge", "Ge", "Ge", "Ge", "Ge", "Ge", "Ge", "Ge", "Ge", "Ge", "Ge", "Ge", "Ge", "Ge", "Ge", "Ge", "Ge", "Ge", "Ge", "Ge", "Ge", "Ge", "Ge", "Ge", "Ge", "Ge", "Ge", "Ge", "Ge", "Ge", "Ge", "Ge", "Ge", "Ge", "Ge", "Ge", "Ge", "Ge", "Ge", "Ge", "Ge", "Ge", "Ge", "Ge", "Ge", "Ge", "Ge", "Ge", "Ge", "Ge", "Ge", "Ge", "Ge", "Ge", "Ge", "Ge", "Ge", "Ge", "Ge", "Ge", "Ge", "Ge", "Ge", "Ge", "Ge", "Ge", "Ge", "Ge", "Ge", "Ge", "Ge", "Y", "Y", "Ge", "Ge", "Ge", "Ge", "Ge", "Ge", "Ge", "Ge", "Ge", "Ge", "Ge", "Ge", "Ge", "Y", "Y", "Y", "Y", "Y", "Y", "In", "In", "In", "In", "In", "In", "Y", "Y", "Y", "Y", "Y", "Y", "In", "In", "In", "In", "In", "In", "Y", "Y", "Y", "Y", "Y", "Y", "In", "In", "In", "In", "In", "In", "Y", "Y", "Y", "Y", "Y", "Y"], "cartesian_positions_angstrom": [[-3.99, 4.788, -15.287], [-0.96, 1.857, -15.259], [-14.447, 5.455, -15.22], [-6.792, 1.894, -14.995], [-11.55, 2.367, -15.127], [-9.182, 4.443, -15.054], [-15.836, 3.658, -13.741], [-3.075, 0.684, -13.529], [-6.195, 4.823, -13.174], [-11.936, 5.124, -13.292], [-9.118, 1.857, -12.759], [-16.103, 0.718, -12.549], [-2.51, 3.558, -12.619], [-5.298, 1.966, -12.694], [-12.42, 2.377, -12.538], [-8.98, 4.711, -12.29], [-13.618, 0.742, -11.112], [-10.736, 3.488, -11.011], [-14.698, 3.541, -10.81], [-4.896, 3.585, -10.817], [-1.307, 2.097, -10.31], [-1.181, 5.085, -10.232], [-7.517, 0.234, -10.183], [-3.958, 0.709, -10.309], [-11.686, 5.508, -9.868], [-9.798, 1.455, -9.805], [-5.973, 2.706, -8.189], [-14.14, 2.659, -8.156], [-7.905, 4.322, -8.144], [-0.12, 4.301, -8.057], [-4.058, 4.318, -8.139], [-2.06, 2.826, -8.012], [-12.158, 4.144, -7.885], [-9.978, 2.956, -7.887], [-14.047, 1.419, -6.02], [-10.033, 1.419, -6.02], [-6.02, 1.419, -6.02], [-2.007, 1.419, -6.02], [-12.04, 0.0, -6.02], [-8.027, 0.0, -6.02], [-4.013, 0.0, -6.02], [0.0, 0.0, -6.02], [-12.04, 4.257, -4.013], [-8.027, 4.257, -4.013], [-4.013, 4.257, -4.013], [0.0, 4.257, -4.013], [-10.033, 2.838, -4.013], [-6.02, 2.838, -4.013], [-2.007, 2.838, -4.013], [-14.047, 2.838, -4.013], [-10.033, 1.419, -2.007], [-6.02, 1.419, -2.007], [-2.007, 1.419, -2.007], [-14.047, 1.419, -2.007], [-8.027, 0.0, -2.007], [-4.013, 0.0, -2.007], [0.0, 0.0, -2.007], [-12.04, 0.0, -2.007], [-8.027, 4.257, 0.0], [-4.013, 4.257, 0.0], [0.0, 4.257, 0.0], [-12.04, 4.257, 0.0], [-6.02, 2.838, 0.0], [-2.007, 2.838, 0.0], [-14.047, 2.838, 0.0], [-10.033, 2.838, 0.0], [-6.02, 1.419, 2.007], [-2.007, 1.419, 2.007], [-14.047, 1.419, 2.007], [-10.033, 1.419, 2.007], [-4.013, 0.0, 2.007], [0.0, 0.0, 2.007], [-12.04, 0.0, 2.007], [-8.027, 0.0, 2.007], [-4.013, 4.257, 4.013], [0.0, 4.257, 4.013], [-12.04, 4.257, 4.013], [-8.027, 4.257, 4.013], [-2.007, 2.838, 4.013], [-14.047, 2.838, 4.013], [-10.033, 2.838, 4.013], [-6.02, 2.838, 4.013], [-2.007, 1.419, 6.02], [-14.047, 1.419, 6.02], [-10.033, 1.419, 6.02], [-6.02, 1.419, 6.02], [0.0, 0.0, 6.02], [-12.04, 0.0, 6.02], [-8.027, 0.0, 6.02], [-4.013, 0.0, 6.02], [-15.976, 4.392, 8.048], [-1.94, 2.801, 8.03], [-6.005, 2.907, 8.078], [-12.106, 4.106, 7.992], [-9.968, 2.863, 7.974], [-14.143, 2.751, 8.033], [-3.866, 4.417, 8.176], [-8.011, 4.351, 8.1], [-3.852, 1.497, 9.916], [-1.133, 4.148, 10.543], [-9.422, 1.743, 10.11], [-14.711, 2.097, 10.4], [-12.041, 4.959, 10.274], [-6.922, 1.855, 10.328], [-14.135, 5.583, 11.442], [-1.153, 1.331, 11.108], [-4.183, 4.312, 10.883], [-8.145, 5.193, 10.507], [-10.894, 3.071, 11.681], [-5.734, 2.891, 12.388], [-2.919, -0.015, 12.607], [-0.182, 2.724, 13.016], [-12.982, 0.324, 14.132], [-10.57, 0.235, 12.441], [-5.983, 0.094, 12.655], [-13.39, 3.059, 12.971], [-8.444, 3.168, 13.166], [-3.046, 2.811, 13.503], [-0.089, -0.059, 13.702], [-8.447, 0.094, 14.901], [-10.922, 2.005, 15.208], [-3.443, -0.053, 15.31], [-5.963, 2.248, 15.25], [-14.277, -1.338, 15.813], [-0.675, 2.475, 15.707], [-6.066, -0.646, 16.942], [-3.444, 2.652, 17.21], [-11.267, -0.951, 16.663], [-8.492, 2.519, 17.084], [-0.949, -0.332, 17.241], [-13.83, 1.563, 16.876], [-5.978, 2.054, 18.976], [-3.589, -0.191, 18.978], [-11.153, 1.768, 18.694], [-8.736, -0.372, 18.741], [-0.533, 2.493, 18.891], [-14.157, -1.226, 18.799], [-6.167, -0.788, 20.66], [-3.298, 2.548, 20.725], [-11.394, -1.045, 20.417], [-8.64, 2.286, 20.75], [-0.844, -0.382, 20.621], [-13.863, 1.666, 20.474], [-5.995, 2.0, 22.529], [-3.557, -0.253, 22.486], [-11.252, 1.767, 22.328], [-8.793, -0.558, 22.351], [-0.493, 2.456, 22.223], [-14.134, -1.207, 22.164], [-6.211, -0.921, 24.392], [-3.147, 2.572, 24.254], [-11.453, -1.011, 24.02], [-8.841, 2.006, 24.648], [-0.655, -0.457, 24.023], [-13.99, 1.664, 23.995]]}}], "notes_on_the_results": {"notes": ["at electron barriers under 0.28 eV the Fermi level is inside r²SCAN's own conduction band, whose electrons may hold the barrier up", "at hole barriers under 0.02 eV the Fermi level is inside r²SCAN's own valence band, whose holes may hold the barrier up", "in all of its cells the two crystals have mixed, so the interface isn't abrupt: the barrier there is that of the mixed layer found, and not of the contact's own crystal and face, and the interface energy includes the heat of that reaction, as far as this thin cell and short search let it go", "the search could add or remove atoms at the chemical potentials given, as if from a reservoir, and the interface energy includes what that gained; had the two crystals been their only source, with pure elements left over, the same cells would give −0.11 J/m², or less if those elements reacted in turn"]}, "run_times": ["structure search with the learned potential PET-MAD, 5 runs (76 to 155 atoms): 314 to 699 s each on 16 vCPUs (AMD EPYC, Intel Xeon).", "r²SCAN relaxation in our DFT code, 2 runs (76 to 155 atoms): 47 to 265 s each on 16 vCPUs (AMD EPYC).", "r²SCAN single point in our DFT code (76 atoms): 245 s on 16 vCPUs (AMD EPYC).", "r²SCAN single point in our DFT code (155 atoms): 110 s on 60 vCPUs (AMD EPYC)."]}